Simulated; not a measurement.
{"formula": "Cs2NaYBr6", "space_group": "Fm-3m", "property": "effective masses", "method": {"name": "r²SCAN+rVV10 without spin–orbit coupling or phonons, as the bare bands' conductivity masses, averaged over each edge's carriers at 300 K", "program": "The DFT code and BoltzTraP2 26.3.1", "known_error": "In our tests against HSE06 with spin–orbit coupling, r²SCAN's mean masses were 8% off for the electrons of 12 semiconductors and 13% off for the holes of nine, which were mostly too light."}, "notes": ["The distance to the next band is the least at one k-point, among the states within 0.1 eV of the edge.", "Spin–orbit coupling splits a degenerate valence top, and in our tests on nine cubic crystals made the holes' density-of-states mass 1.8 times lighter.", "The remaining notes are on the crystal's structure and ground state.", "The gap of a halide in r²SCAN+rVV10 is typically 25 to 35% too narrow, by our tests."], "structure": {"cell": {"a": 11.211}, "sites": [["Cs", "8c", 0.25, 0.25, 0.25], ["Na", "4a", 0, 0, 0], ["Y", "4b", 0.5, 0.5, 0.5], ["Br", "24e", 0.2532, 0, 0]], "relaxed_in": "r²SCAN+rVV10", "starting_structure": "a measured one from the Crystallography Open Database"}, "values": {"electron_mass_mₑ": 1.7, "electron_density_of_states_mass_mₑ": 4.2, "effective_density_of_conduction_states_at_300_K_per_cm3": 2.2e+20, "conduction_bottom_at": "Γ", "distance_to_the_next_conduction_band_eV": 0.0, "hole_mass_mₑ": 1.8, "hole_density_of_states_mass_mₑ": 6.9, "effective_density_of_valence_states_at_300_K_per_cm3": 4.6e+20, "valence_top_at": "Γ", "distance_to_the_next_valence_band_eV": 0.0}, "ground_state": {"method": "r²SCAN+rVV10", "program": "dft", "energy_above_hull_meV_per_atom": 0, "magnetic_order": "none"}, "notes_on_the_results": {"notes": ["Three bands meet at the conduction bottom.", "Three bands meet at the valence top."]}, "run_times": {"this_property": ["r²SCAN+rVV10 single point with band energies, 3 runs (10 atoms, 3×3×3 k-mesh): from 6 s (bands at 1 k-point) to 10 s (bands at 17 k-points) on 4 vCPUs (AMD EPYC), summing to 25 s.", "r²SCAN+rVV10 single point with band energies, 4 runs (10 atoms, 3×3×3 k-mesh): from 7 s (bands at 76 k-points) to 13 s (bands at 320 k-points) on 16 vCPUs (AMD EPYC), summing to 40 s.", "BoltzTraP2, band interpolation and Boltzmann transport (10 atoms, 9 bands, 242 irreducible k-points): 10 s on 4 vCPUs (AMD EPYC).", "Together these used 13 vCPU-minutes."]}}